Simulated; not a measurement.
{"material": "Pd(001) on Mo₂N(001) (anti-anatase structure)", "family": "metal films on ceramics with which they would react", "design": {"metal": "Pd(001)", "substrate": "Mo2N(001)"}, "interface": "Pd(001) on Mo₂N(001) (anti-anatase structure)", "metal_structure": "fcc", "model": "A clean film on a clean face, at 0 K. It is strained to a common cell with at least six of its atoms to a layer, and never to a smaller one or a multiple of that, even where the two lattices match, so it usually meets the face at many different sites. The work of adhesion is the work to part them, or twice the metal's surface energy if that is less. The contact angle follows from it by the Young–Dupré equation.", "method": "r²SCAN+rVV10 with PAW at 450 eV, in the DFT code. The learned potential PET-MAD searched for the face's reconstruction and the film's placing, and DFT relaxed the lowest that it found, with the ceramic's lower half held and the film's outer layers rigid. There is no dipole correction. Each material's crystal and surface energy, and an insulator's band edges, were calculated once beforehand, and aren't among this design's timed runs.", "check_against_measurements": {"summary": "This method failed its check. On 45 pairs that would react, changes in the work of adhesion were 1.3 J/m² from those of liquid drops, mostly read at second hand, where 0.45 was allowed and predicting none gives 0.94. Under half of the large changes had the right sign. The drops' works were divided by 0.78, for temperature. A real drop lies on the products of its reaction, while this film lies on the unreacted crystal. The angle was not scored, and the height and any barrier are unchecked.", "properties": {}}, "known_limit": "The work to part is the strained film's, while the metal's surface energy is the unstrained one. The contact angle, the cap on the work of adhesion and any interface energy therefore mix the two, and may be biased where the strain changes the film's area by over 5%, as it does in this cell. The size of that bias wasn't calculated.", "work_of_adhesion_J_per_m2": 3.69, "work_to_part_J_per_m2": 3.69, "work_to_part_before_sides_relax_J_per_m2": 4.02, "work_to_part_by_PET_MAD_J_per_m2": 3.03, "given_back_as_sides_relax_J_per_m2": {"film": 0.1, "ceramic": 0.23}, "contact_angle_degrees": 41, "metal_surface_energy_J_per_m2": 2.1, "ceramic_surface_energy_mean_of_both_faces_J_per_m2": 2.3, "first_layer_above_highest_ceramic_atom_angstrom": 2.1, "first_layer_to_nearest_ceramic_atom": {"Pd–Mo": {"least_angstrom": 2.46, "mean_angstrom": 2.61, "film_atoms": 9, "film_atoms_near_the_least": 8, "near_means_within_angstrom": 0.35}, "Pd–N": {"least_angstrom": 2.31, "mean_angstrom": 2.81, "film_atoms": 9, "film_atoms_near_the_least": 4, "near_means_within_angstrom": 0.35}}, "in_the_top_angstrom_of_a_cell_of_the_bare_face": "1 N and 2 Mo", "area_angstrom2": 72.2, "film_principal_strains": [0.0291, 0.0291], "angle_as_laid_between_film_shortest_in_plane_bond_and_face_shortest_repeat_degrees": 0.0, "k_mesh": [3, 3, 1], "crystals": ["Mo₂N is indexed in I41/amd, with a = 4.248 Å, c = 7.903 Å, as DFT relaxed it. It started from the Crystallography Open Database's entry 1541975, which PET-MAD relaxed first."], "structure_relaxed_by_PET_MAD": {"cell_angstrom": [[8.495, 0.0, 0.0], [0.0, 8.495, 0.0], [0.0, 0.0, 29.156]], "elements": ["Mo", "Mo", "Mo", "Mo", "N", "N", "N", "N", "Mo", "Mo", "Mo", "Mo", "Mo", "Mo", "Mo", "Mo", "N", "N", "N", "N", "Mo", "Mo", "Mo", "Mo", "Mo", "Mo", "Mo", "Mo", "N", "N", "N", "N", "Mo", "Mo", "Mo", "Mo", "Mo", "Mo", "Mo", "Mo", "N", "N", "N", "N", "Mo", "Mo", "Mo", "Mo", "Mo", "Mo", "Mo", "Mo", "N", "N", "N", "N", "Mo", "Mo", "Mo", "Mo", "Mo", "Mo", "Mo", "Mo", "N", "N", "N", "N", "Mo", "Mo", "Mo", "Mo", "Pd", "Pd", "Pd", "Pd", "Pd", "Pd", "Pd", "Pd", "Pd", "Pd", "Pd", "Pd", "Pd", "Pd", "Pd", "Pd", "Pd", "Pd", "Pd", "Pd", "Pd", "Pd", "Pd", "Pd", "Pd", "Pd", "Pd", "Pd", "Pd", "Pd", "Pd", "Pd", "Pd", "Pd", "Pd", "Pd"], "positions_angstrom": [[0.012, 0.001, 5.77], [0.012, 4.249, 5.77], [4.26, 0.001, 5.77], [4.26, 4.249, 5.77], [8.495, 2.123, 5.5], [8.495, 6.371, 5.5], [4.247, 2.123, 5.5], [4.247, 6.371, 5.5], [2.124, 2.125, 5.861], [2.124, 6.373, 5.861], [6.371, 2.125, 5.861], [6.371, 6.373, 5.861], [2.127, 8.494, 7.546], [2.127, 4.246, 7.546], [6.375, 8.494, 7.546], [6.375, 4.246, 7.546], [8.495, 8.495, 7.765], [8.495, 4.247, 7.765], [4.247, 8.495, 7.765], [4.247, 4.247, 7.765], [8.489, 2.124, 7.66], [8.489, 6.371, 7.66], [4.241, 2.124, 7.66], [4.241, 6.371, 7.66], [2.124, 2.124, 9.612], [2.124, 6.372, 9.612], [6.372, 2.124, 9.612], [6.372, 6.372, 9.612], [2.124, 0.0, 9.722], [2.124, 4.248, 9.722], [6.372, 0.0, 9.722], [6.372, 4.248, 9.722], [0.0, 0.0, 9.832], [0.0, 4.248, 9.832], [4.248, 0.0, 9.832], [4.248, 4.248, 9.832], [0.007, 2.125, 11.486], [0.006, 6.379, 11.514], [4.242, 2.13, 11.486], [4.243, 6.374, 11.515], [2.119, 2.103, 11.712], [2.119, 6.351, 11.74], [6.366, 2.096, 11.669], [6.367, 6.344, 11.699], [2.123, -0.03, 11.763], [2.128, 4.231, 11.776], [6.374, -0.031, 11.787], [6.371, 4.231, 11.791], [8.493, -0.02, 13.703], [8.489, 4.229, 13.698], [4.243, -0.02, 13.708], [4.246, 4.228, 13.695], [0.012, 2.106, 13.543], [0.011, 6.353, 13.602], [4.234, 2.104, 13.544], [4.236, 6.354, 13.604], [2.125, 2.075, 13.865], [2.126, 6.302, 13.928], [6.373, 2.084, 13.768], [6.375, 6.322, 13.834], [2.123, 8.56, 15.634], [2.123, 4.233, 15.608], [6.372, 8.536, 15.621], [6.37, 4.17, 15.609], [-0.015, -0.058, 15.782], [-0.016, 4.157, 15.781], [4.254, -0.059, 15.788], [4.252, 4.156, 15.782], [8.39, 2.043, 15.629], [8.411, 6.293, 15.673], [4.364, 2.041, 15.63], [4.352, 6.292, 15.675], [9.237, 7.666, 17.887], [9.232, 4.856, 17.907], [9.277, 10.509, 18.002], [6.374, 7.598, 17.953], [6.374, 4.913, 18.001], [6.376, 10.534, 17.66], [12.011, 7.668, 17.884], [12.015, 4.856, 17.903], [11.967, 10.51, 18.002], [10.622, 9.061, 19.875], [10.624, 6.264, 19.816], [10.622, 3.456, 19.878], [7.764, 9.108, 19.797], [7.817, 6.269, 19.858], [7.77, 3.409, 19.808], [4.985, 9.108, 19.797], [4.932, 6.269, 19.858], [4.979, 3.408, 19.808], [9.205, 7.676, 21.71], [9.205, 4.844, 21.71], [9.205, 10.508, 21.71], [6.374, 7.676, 21.71], [6.374, 4.844, 21.71], [6.374, 10.508, 21.71], [12.037, 7.676, 21.71], [12.037, 4.844, 21.71], [12.037, 10.508, 21.71], [10.621, 9.092, 23.656], [10.621, 6.26, 23.656], [10.621, 3.429, 23.656], [7.789, 9.092, 23.656], [7.789, 6.26, 23.656], [7.789, 3.429, 23.656], [4.958, 9.092, 23.656], [4.958, 6.26, 23.656], [4.958, 3.429, 23.656]]}, "structure_relaxed_by_DFT": {"cell_angstrom": [[8.495, 0.0, 0.0], [0.0, 8.495, 0.0], [0.0, 0.0, 29.156]], "elements": ["Mo", "Mo", "Mo", "Mo", "N", "N", "N", "N", "Mo", "Mo", "Mo", "Mo", "Mo", "Mo", "Mo", "Mo", "N", "N", "N", "N", "Mo", "Mo", "Mo", "Mo", "Mo", "Mo", "Mo", "Mo", "N", "N", "N", "N", "Mo", "Mo", "Mo", "Mo", "Mo", "Mo", "Mo", "Mo", "N", "N", "N", "N", "Mo", "Mo", "Mo", "Mo", "Mo", "Mo", "Mo", "Mo", "N", "N", "N", "N", "Mo", "Mo", "Mo", "Mo", "Mo", "Mo", "Mo", "Mo", "N", "N", "N", "N", "Mo", "Mo", "Mo", "Mo", "Pd", "Pd", "Pd", "Pd", "Pd", "Pd", "Pd", "Pd", "Pd", "Pd", "Pd", "Pd", "Pd", "Pd", "Pd", "Pd", "Pd", "Pd", "Pd", "Pd", "Pd", "Pd", "Pd", "Pd", "Pd", "Pd", "Pd", "Pd", "Pd", "Pd", "Pd", "Pd", "Pd", "Pd", "Pd", "Pd"], "positions_angstrom": [[0.012, 0.001, 5.77], [0.012, 4.249, 5.77], [4.26, 0.001, 5.77], [4.26, 4.249, 5.77], [8.495, 2.123, 5.5], [8.495, 6.371, 5.5], [4.247, 2.123, 5.5], [4.247, 6.371, 5.5], [2.124, 2.125, 5.861], [2.124, 6.373, 5.861], [6.371, 2.125, 5.861], [6.371, 6.373, 5.861], [2.127, 8.494, 7.546], [2.127, 4.246, 7.546], [6.375, 8.494, 7.546], [6.375, 4.246, 7.546], [8.495, 8.495, 7.765], [8.495, 4.247, 7.765], [4.247, 8.495, 7.765], [4.247, 4.247, 7.765], [8.489, 2.124, 7.66], [8.489, 6.371, 7.66], [4.241, 2.124, 7.66], [4.241, 6.371, 7.66], [2.124, 2.124, 9.612], [2.124, 6.372, 9.612], [6.372, 2.124, 9.612], [6.372, 6.372, 9.612], [2.124, 0.0, 9.722], [2.124, 4.248, 9.722], [6.372, 0.0, 9.722], [6.372, 4.248, 9.722], [0.0, 0.0, 9.832], [0.0, 4.248, 9.832], [4.248, 0.0, 9.832], [4.248, 4.248, 9.832], [-0.002, 2.125, 11.48], [0.004, 6.376, 11.511], [4.248, 2.126, 11.48], [4.242, 6.374, 11.511], [2.124, 2.108, 11.722], [2.124, 6.356, 11.755], [6.371, 2.104, 11.694], [6.371, 6.352, 11.715], [2.12, -0.021, 11.779], [2.122, 4.241, 11.78], [6.369, -0.024, 11.796], [6.368, 4.242, 11.799], [8.496, -0.011, 13.637], [8.489, 4.227, 13.645], [4.246, -0.011, 13.643], [4.254, 4.227, 13.643], [0.008, 2.112, 13.539], [0.014, 6.357, 13.612], [4.24, 2.111, 13.54], [4.234, 6.357, 13.611], [2.124, 2.104, 13.854], [2.124, 6.351, 13.926], [6.372, 2.123, 13.791], [6.373, 6.354, 13.835], [2.121, 8.531, 15.619], [2.122, 4.233, 15.595], [6.371, 8.535, 15.554], [6.37, 4.202, 15.562], [-0.01, -0.019, 15.732], [-0.008, 4.197, 15.754], [4.253, -0.022, 15.74], [4.252, 4.195, 15.751], [8.452, 2.088, 15.635], [8.414, 6.329, 15.701], [4.3, 2.083, 15.635], [4.336, 6.33, 15.7], [9.221, 7.698, 17.841], [9.214, 4.87, 17.84], [9.26, 10.532, 17.962], [6.374, 7.617, 17.872], [6.372, 4.898, 17.946], [6.372, 10.547, 17.579], [12.018, 7.7, 17.838], [12.026, 4.872, 17.838], [11.978, 10.534, 17.96], [10.621, 9.059, 19.801], [10.621, 6.278, 19.742], [10.621, 3.504, 19.799], [7.755, 9.119, 19.72], [7.826, 6.286, 19.782], [7.768, 3.426, 19.739], [4.99, 9.12, 19.72], [4.919, 6.287, 19.781], [4.977, 3.426, 19.738], [9.205, 7.694, 21.612], [9.205, 4.862, 21.612], [9.205, 10.525, 21.612], [6.374, 7.694, 21.612], [6.374, 4.862, 21.612], [6.374, 10.525, 21.612], [12.037, 7.694, 21.612], [12.037, 4.862, 21.612], [12.037, 10.525, 21.612], [10.621, 9.11, 23.558], [10.621, 6.278, 23.558], [10.621, 3.446, 23.558], [7.789, 9.11, 23.558], [7.789, 6.278, 23.558], [7.789, 3.446, 23.558], [4.958, 9.11, 23.558], [4.958, 6.278, 23.558], [4.958, 3.446, 23.558]]}, "notes_on_the_results": {"warnings": ["By PET-MAD's energies of known phases, these two would react, by 0.05 eV an atom. This is their contact before any new phase has grown."]}, "run_times": ["search of a film's placings with PET-MAD (108 atoms): 50 s on 16 vCPUs (Intel Xeon).", "r²SCAN+rVV10 relaxation of a slab, 5 runs (36 to 108 atoms): 38 to 634 s each on 16 vCPUs (AMD EPYC, Intel Xeon)."]}